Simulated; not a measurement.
{"formula": "CdGaF5·7H2O", "space_group": "P-1", "property": "Bader charges", "method": {"name": "r²SCAN+rVV10, with Bader's analysis of the density", "program": "our DFT code", "known_error": "In our tests on over 100 crystals, our DFT code's and VASP's mean charges of an element differed by 0.01 e in the median, and by about 0.3 e at most, in perchlorates, where our DFT code's match a calculation with all the electrons."}, "notes": ["A Bader charge is not an oxidation state: in a salt it's usually smaller, and in an alloy it also counts how the atoms share the space.", "Our own script averages the atoms' charges, and gives any maximum of the density on a bond between two like atoms of a non-metal or metalloid to those atoms.", "The remaining notes are on the crystal's structure and ground state.", "In a crystal of molecules, the gap in r²SCAN+rVV10 was typically 35 to 45% narrower than by G₀W₀ in our tests."], "values": {"mean_charges_e": {"Cd": 1.45, "Ga": 2.19, "O": -1.26, "H": 0.65, "F": -0.79}, "mean_basin_volumes_Å3": {"Cd": 14.6, "Ga": 6.5, "O": 17.6, "H": 1.6, "F": 15.2}}, "structure": {"cell": {"a": 5.809, "b": 9.279, "c": 9.827, "alpha": 106.4, "beta": 101.6, "gamma": 95.22}, "sites": [["Cd", "2i", 0.0857, 0.3236, 0.254], ["Ga", "2i", 0.4504, 0.1785, 0.7543], ["O", "2i", 0.0222, 0.7562, 0.5613], ["O", "2i", 0.1216, 0.9012, 0.894], ["O", "2i", 0.1529, 0.392, 0.0621], ["O", "2i", 0.2686, 0.5392, 0.4352], ["O", "2i", 0.2761, 0.5885, 0.7947], ["O", "2i", 0.2641, 0.8266, 0.3286], ["O", "2i", 0.4319, 0.23, 0.2961], ["H", "2i", 0.1155, 0.8572, 0.5839], ["H", "2i", 0.1218, 0.2524, 0.5148], ["H", "2i", 0.1085, 0.8294, 0.2677], ["H", "2i", 0.137, 0.9963, 0.8709], ["H", "2i", 0.1779, 0.316, 0.977], ["H", "2i", 0.1813, 0.6213, 0.4741], ["H", "2i", 0.2433, 0.4899, 0.071], ["H", "2i", 0.2402, 0.9166, 0.9852], ["H", "2i", 0.2878, 0.9067, 0.423], ["H", "2i", 0.2985, 0.4837, 0.7484], ["H", "2i", 0.3306, 0.6103, 0.9009], ["H", "2i", 0.412, 0.5907, 0.422], ["H", "2i", 0.4287, 0.1241, 0.2381], ["H", "2i", 0.4538, 0.7089, 0.7347], ["F", "2i", 0.1635, 0.1699, 0.8222], ["F", "2i", 0.289, 0.0159, 0.5869], ["F", "2i", 0.3524, 0.3175, 0.6525], ["F", "2i", 0.4077, 0.6523, 0.0829], ["F", "2i", 0.4345, 0.9509, 0.1419]], "relaxed_in": "r²SCAN+rVV10", "starting_structure": "a measured one from the Crystallography Open Database"}, "ground_state": {"method": "r²SCAN+rVV10", "program": "our DFT code", "energy_above_hull_meV_per_atom": 0, "magnetic_order": "none"}, "run_times": {"this_property": ["Our DFT code, r²SCAN+rVV10 single point with Bader charges (56 atoms, 96 k-points): 38 s on 16 vCPUs (Intel Xeon)."]}}